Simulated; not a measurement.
{"step": "AlH(acac)* → Al(acac)* + H*", "abbreviations": {"acac": "acetylacetonate, C5H7O2"}, "face": "θ-CuAl₂(001)", "about": "Part of a network of reactions for the thermal atomic layer deposition of CuAl2 on itself. The slab was cut from the crystal at rev-vdW-DF2's lattice (a = 6.044, c = 4.870 Å), and is 7.1 Å thick, with its lowest 55% of atoms held and Al outermost. In rev-vdW-DF2 it had the lowest surface energy of 29 endings of 9 low-index faces that aren't polar, each in its smallest cell, at chemical potentials midway between those of the film's equilibria with its two neighbouring solids. In rev-vdW-DF2's tests of this slab with Cl, CO and an adatom, a finer k-mesh than the energies' moved an energy of adsorption by up to 0.07 eV (5.8%), a wider cell (where the site was the same) by 0.02 eV (1.8%), and more held layers by 0.10 eV (8.0%), where the percentages are of those energies' mean size. The film is taken to be this form of the crystal, though it may grow in another, or be amorphous.", "method": "Plane-wave PAW DFT in our DFT code. rev-vdW-DF2 made the structures and vibrations, from starts that learned potentials proposed, and r²SCAN+rVV10, optB88-vdW and RPBE are single points on those structures. optB88-vdW is close kin to rev-vdW-DF2, so their agreement shows little, and RPBE has no dispersion, so it binds large fragments too weakly. A star marks what is adsorbed. Each fragment is alone in its cell on a clean face, where a film that grows is crowded and rough. Energies are electronic, with no zero-point energy unless they say so. The slab is Al64Cu24, with its lowest 48 atoms held, in a cell of 1.46 nm² by 25 Å, with a dipole correction. Its k-mesh is 3×3 for structures and 3×3 for energies, which are extrapolated from a Gaussian smearing of 0.2 eV. Each energy had a search for lower electronic states. rev-vdW-DF2's also tested for a magnet, and the other methods have spin only where it found one. Wavenumbers are with the slab held still, so by the reduced mass the stretch of a bond to one of its atoms is too low, by up to about half where that atom is much the lighter. Reactants and products are each at their lowest found, and apart, from runs that aren't among those timed here. Atoms count as bonded within 1.22 times the sum of their covalent radii plus 0.1 Å, and hollows of different stacking aren't told apart.", "search": "The learned potential PET-MAD began 18 scans and 40 guesses with the bonds half made, and refined the lowest, which it also tried at 24 other places. Another learned potential climbed from 32 copies of the lowest tops. DFT tried 4 of the lowest paths, and a lower one may exist. Moves between sites and conformers are taken to be faster than the step. One calculator jumped between all these structures, which is the likely cause of any warning on its trajectory's energy.", "known_errors": ["Against 15 barriers of small molecules on Ru, Rh, Ir and NiAl, derived from measurements (three are those of functionals that match molecular beams, one of them RPBE), the mean absolute error was 0.41 eV (46% of the mean size) in rev-vdW-DF2, 0.50 (55%) in r²SCAN+rVV10, 0.35 (39%) in optB88-vdW and 0.16 (18%) in RPBE. On average rev-vdW-DF2 put the 7 from the gas 0.56 eV (77%) too low, the 5 splittings on the surface 0.29 eV (31%) too low and the 3 recombinations 0.28 eV (22%) too high. In rev-vdW-DF2, 29 differences between them of over 0.2 eV (0.87 on average) were 58% off, and 86% had the right sign. So rev-vdW-DF2 missed our pass mark (0.2 eV and 25%, with differences under 50% off and 85% right in sign). RPBE met it. Trends between faces are barely tested. No measured case had a halogen, a precursor or a large ligand, or was on Mo or a silicide.", "In all 26 whole reactions that were checked against tabulated enthalpies (of metal halides, carbonyls and RuO₄), all four methods put the way from the gaseous precursor to the film too far uphill, by a mean 1.6 to 1.9 eV a molecule (47% to 57% of the mean size). Their spread doesn't show this error, and how it's shared among the steps is unknown.", "A random 162 steps were searched again on PET-MAD alone, about three times as hard and from another seed. In rev-vdW-DF2 its top was over 0.1 eV lower (about 14% of a typical barrier) in 24, and that much higher in 11. Only 10 of the lower ones were converged saddles that lead to the products, and those were at most 0.5 eV lower.", "As a test of the program alone, VASP made r²SCAN+rVV10 single points on the same structures for 1099 steps of smaller fragments without spin. Its barriers differed from our DFT code's by a mean 0.004 eV (0.6% of their mean size), and by at most 0.03."], "outcome": "The top is a saddle that was converged on DFT's forces, with a negative curvature along its mode. DFT relaxations from its two sides gave the structures before and after it. Those could stop at 0.05 eV/Å, so either may be a shelf and no true minimum.", "top_above_the_reactants_eV": {"rev-vdW-DF2": 0.99, "r²SCAN+rVV10": 1.02, "optB88-vdW": 1.12, "RPBE": 1.07, "range": "0.13 eV, 12% of their mean size (0.13 eV without RPBE)"}, "reaction_energy_eV": {"rev-vdW-DF2": 0.69, "r²SCAN+rVV10": 0.81, "optB88-vdW": 0.68, "RPBE": 0.74, "range": "0.13 eV, 18% of their mean size (0.13 eV without RPBE)", "signs": "agree"}, "rates": {"about": "By transition-state theory, at kT/h over the highest in free energy of the top and the two sides, with no tunnelling, diffusion or count of equivalent paths. Where two fragments meet, a constant is per site, and is to be multiplied by both coverages. The adsorbate's atoms vibrate harmonically on a rigid slab, with imaginary modes and those under 50 cm⁻¹ raised to that, which understates the entropy of what is loosely bound.", "°C": [200, 300, 400], "forward": {"rev-vdW-DF2_zero_point_change_to_the_top_eV": -0.06, "rev-vdW-DF2_prefactor_over_the_top_at_300_°C_per_s": "1.2e+13", "log10_rate_constant_per_s": {"rev-vdW-DF2": [3.1, 4.9, 6.2], "r²SCAN+rVV10": [2.8, 4.7, 6.0], "optB88-vdW": [1.8, 3.8, 5.2], "RPBE": [2.2, 4.2, 5.6], "range": [1.3, 1.1, 1.0], "range_without_RPBE": [1.3, 1.1, 1.0]}}, "backward": {"rev-vdW-DF2_zero_point_change_to_the_top_eV": -0.03, "rev-vdW-DF2_prefactor_over_the_top_at_300_°C_per_s": "5.3e+12", "log10_rate_constant_per_s": {"rev-vdW-DF2": [9.7, 10.3, 10.7], "r²SCAN+rVV10": [10.7, 11.1, 11.4], "optB88-vdW": [8.4, 9.1, 9.7], "RPBE": [9.4, 10.0, 10.4], "range": [2.3, 2.0, 1.7], "range_without_RPBE": [2.3, 2.0, 1.7]}}}, "in_rev-vdW-DF2": {"apart": {"AlH(acac)*": "Al to 3 Al; O to 1 Al (×2); C to 1 Al", "Al(acac)*": "Al to 3 Al; C to 1 Al; O to 1 Al (×2)", "H*": "H to 1 Al"}, "along_the_path": {"before": {"eV_against_the_top_on_the_structures_mesh": -0.55, "parting_Al1–H16_Å": 1.8, "bonded": "Al to 4 Al and 1 Cu; O to 1 Al (×2); C to 1 Al; H to 1 Al"}, "top": {"eV_against_the_top_on_the_structures_mesh": 0.0, "parting_Al1–H16_Å": 2.85, "bonded": "Al to 4 Al and 1 Cu; O to 1 Al (×2); C to 1 Al; H to 1 Al"}, "after": {"eV_against_the_top_on_the_structures_mesh": -0.29, "parting_Al1–H16_Å": 3.25, "bonded": "Al to 4 Al and 1 Cu; O to 1 Al (×2); C to 1 Al; H to 2 Al"}}, "at_the_top": {"bonds_to_the_slab_Å": {"Al1–Al(s)": [2.66, 2.76, 2.9, 3.09], "Al1–Cu(s)": [2.69], "O7–Al(s)": [1.91], "C10–Al(s)": [2.16], "O15–Al(s)": [1.88], "H16–Al(s)": [1.64]}, "own_bonds_Å": {"C2–C6": 1.49, "Al1–O7": 1.88, "C6–O7": 1.41, "C6–C8": 1.35, "C8–C10": 1.48, "C10–C11": 1.52, "Al1–O15": 1.89, "C10–O15": 1.5}, "bader_charge_e": -2.18, "bader_charges_e": {"Al1": 1.08, "C2": 0.04, "C6": 0.38, "O7": -1.47, "C8": -0.04, "C10": -0.12, "C11": 0.03, "O15": -1.44}, "work_function_eV": {"clean": 4.06, "with_it": 3.77}, "d_band_centre_of_the_bonded_atoms_when_clean_eV": -3.8, "largest_move_of_a_slab_atom_Å": 0.48, "wavenumbers_cm-1": "526i 81 91 111 139 164 188 196 232 241 258 285 325 333 359 408 465 508 519 536 566 664 702 807 867 920 991 1005 1020 1043 1140 1173 1273 1344 1363 1411 1413 1428 1432 1610 1636 2901 2916 2962 2964 2997 3032 3070", "structure_Å": "Al1 0.00 0.00 1.76; C2 2.49 -2.54 3.58; H3 2.76 -1.61 4.11; H4 3.33 -2.76 2.89; H5 2.40 -3.35 4.30; C6 1.23 -2.36 2.81; O7 1.31 -1.35 1.83; C8 0.06 -3.01 2.95; H9 0.02 -3.81 3.70; C10 -1.15 -2.79 2.14; C11 -2.41 -3.22 2.88; H12 -3.31 -3.09 2.26; H13 -2.34 -4.29 3.15; H14 -2.54 -2.63 3.80; O15 -1.33 -1.33 1.82; H16 2.72 0.79 1.43; Cu(s) 0.17 0.15 -0.93; Al(s) -2.07 -0.87 0.16; Al(s) -0.88 2.10 0.39; Al(s) 1.26 -1.94 0.01; Al(s) 2.15 1.38 0.01; Al(s) -0.86 -3.74 0.22"}}, "doubts": ["Some of these results are doubtful; see the notes after them."], "notes_on_the_results": {"doubts": ["AlH(acac)* moves an atom of the slab by 0.76 Å, so it doesn't simply lie on the face as that was cut.", "Al(acac)* moves an atom of the slab by 0.81 Å, so it doesn't simply lie on the face as that was cut."]}, "run_times": ["a search for a fragment's poses with the learned potential PET-MAD (104 atoms): 937 s on 16 vCPUs (AMD EPYC).", "a search for a step's saddles with the learned potential PET-MAD (104 atoms): 970 s on 16 vCPUs (AMD EPYC).", "rev-vdW-DF2 search for a saddle and its ends in our DFT code, with the learned potential PET-MAD choosing the steps, 2 runs (104 atoms): 761 to 1,268 s each on 16 vCPUs (AMD EPYC).", "rev-vdW-DF2 relaxation of a slab in our DFT code (88 atoms): 45 s on 16 vCPUs (AMD EPYC).", "rev-vdW-DF2 single point on a slab in our DFT code, with a search for lower electronic states, 3 runs (88 to 104 atoms): 29 to 368 s each on 16 vCPUs (AMD EPYC).", "r²SCAN+rVV10 single point on a slab in our DFT code, with a search for lower electronic states, 2 runs (88 to 104 atoms): 112 to 171 s each on 16 vCPUs (AMD EPYC).", "optB88-vdW single point on a slab in our DFT code, with a search for lower electronic states, 2 runs (88 to 104 atoms): 32 to 60 s each on 16 vCPUs (AMD EPYC).", "RPBE single point on a slab in our DFT code, with a search for lower electronic states, 2 runs (88 to 104 atoms): 34 to 42 s each on 16 vCPUs (AMD EPYC).", "searches for saddles and their ends with a learned potential, and not DFT (104 atoms): 29 s on one shared H100.", "rev-vdW-DF2 force constants of an adsorbate by finite differences in our DFT code, 3 runs (104 atoms): 735 to 1,350 s each on 16 vCPUs (AMD EPYC)."]}